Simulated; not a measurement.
{"film": "amorphous In–Ga–Zn oxide (In:Ga:Zn = 2:2:1)", "defect": "one Cl in place of an O", "series": "Cl atoms in place of O in amorphous In–Ga–Zn oxide (In:Ga:Zn = 2:2:1), from site to site", "method": "Plane-wave PAW DFT in our DFT code, at the one k-point (¼, ¼, ¼) and at the film's own fixed lattice. r²SCAN found the structures, with the middle of a smooth cutoff at 330 eV in the searches and then at 540 eV. HSE06, DD-PBE0 and HISS are single points at those structures, at 510 eV. DD-PBE0 has 1/ε∞ = 0.278 of exact exchange, by the film's calculated ε∞, and HISS is a double range-separated hybrid. An even number of electrons was relaxed without spin, and then tested for a lower magnetic state in r²SCAN, but not in the hybrids. \"HSE06, relaxed\" is no single point, but has each structure converged again in HSE06. At each charge DFT relaxed starting structures about the site. Where a first round of those gave a form of the wanted sort, with an even number of electrons, a learned potential proposed more. The lowest form of that sort was taken, which needn't be the lowest in the cell. Where hops were searched, it then settled, step by step, into any lower minimum that it reaches with its charge kept, either over less than 0.2 eV or, if that minimum is no hop away, by a way no higher than its lowest hop. The film wasn't annealed about it. At +1 it's the ion Cl⁻ at the chosen O's site, or within 2.5 Å of it. At −1, r²SCAN searched for a form that traps two further electrons on metals, of which one lies within 4.2 Å of that site or of the ion. Where there is none, or the level (+1/−1) lies over the conduction edge, it's a shallow donor as far as this search shows, and any such trap is at most metastable. Its starts had the ion at or beside its site, so that form and level are for an ion that has had no time to diffuse away. Parting into a neutral vacancy and a distant ion is often lower, and is estimated apart, where both were calculated. That adds the vacancy's formation energy to that of the added ion that is its cell's lowest in r²SCAN, with no interaction or barrier. Charge 0 wasn't searched, since all three traps of one electron that we tested gave it to the band in a larger cell. A formation energy has the Fermi level at the same method's conduction edge, counts Cl from ½Cl₂ and O from ½O₂ at rest, and has Kumagai and Oba's correction for a charge's images. A level (q/q′) is the Fermi level at which those charges' lowest forms tie. Unless they say otherwise, levels are counted from the same method's conduction edge in the perfect cell, with its atoms at rest, so a positive one is in the band. The valence edge is that cell's highest filled level, and a level under it means that the holes would rather be in the band. Two charges' forms may lie at different places, and what is calculated from both then includes the energy of that move. The edges are from a 2×2×2 mesh through Γ. Electrons that spread over more than a quarter of the atoms are the band's, and give no value. Atoms' charges and spins, lengths and harmonic wavenumbers are r²SCAN's, the last with all but the defect's own atoms held. A free energy adds the ideal gases, those atoms' modes and an O₂'s spin states, less the chosen O's three modes for each O of the film that those atoms include or replace, and no other change in the film's vibrations or edges. To see whether the glass itself had relaxed, each of r²SCAN's forms was undone and relaxed, which can miss a gain. A form one hop away wasn't, and may include one. It's the end of a hop that was recorded, and others may end lower. In, Ga and Zn count as bonded to O, F or N within 2.65, 2.35 and 2.5 Å, and to Cl within 0.35 more. Two anions are bonded within 2.1 Å, or 2.3 with Cl. A metal's count of O leaves out an added O₂. Its bond to O is broken or made if it passes that length by 0.15 Å on both sides. Coordinates are in Å from the middle of the defect's anions, or from the O that has most of a lone hole, as are a form's distances to the chosen site and to other forms. The film's change leaves out any atom that is added or taken out, with its bonds.", "film's_making": "The film is modelled by 8 cubic, periodic and stoichiometric cells of 168 atoms, with no surface and no hydrogen of their own. A learned potential cooled each from a melt, at 10 K/ps from 1,900 to 700 K, at no pressure. r²SCAN relaxed the cells to zero pressure, though a cube keeps a shear stress of about 1 GPa, and aged them: it put a vacancy (neutral, and +2) or a proton at each O, or a hydride beside each metal atom, relaxed, undid that and relaxed again, and kept any form that was over 0.04 eV lower with no O–O or metal–metal bond. A wider search can still find lower ones. A sputtered or ALD film isn't made so, and its structure may differ.", "known_errors": "At 30 sites of ten such defects in three compositions, r²SCAN's search was repeated with up to twice the starts and other random shakes. Of their 55 forms, 51 kept their energy within 0.05 eV. The other four differed by 0.3 to 0.5 eV (20 to 35% of r²SCAN's mean gap), two each way, so a search can miss a lower form. The two that fell were among the five traps beside F or Cl, so the level (+1/−1) may well be too high, there by 0.15 eV. In cells four times as large, relaxed again in r²SCAN at the lower cutoff and with no new search, 55 formation energies moved by 0.13 eV, and 39 levels by 0.12 (root mean squares; both about 9% of that gap). Those of charged added O, of two holes and of two trapped electrons moved by up to 0.5. At the same structures, 16 r²SCAN levels differed in VASP by 0.04 eV, and 47 formation energies by 0.08 (root mean squares; 3 and 6% of that gap). At 15 sites this defect's formation energy at +1 was higher there, by 0.13 eV (9%) on average, for a reason that we haven't traced. From each method's conduction edge, 27 two-electron levels of added O, and of N, F or Cl in an O's place, lay on average 0.60 eV higher in r²SCAN than in the RPA with G₀W₀'s edge, and 0.42 higher in HSE06 (20 and 14% of G₀W₀'s gap). DD-PBE0's and HISS's differed from the RPA's by 2 and 4% of it (root mean squares).", "lab_check": "No energy or level of this defect in an amorphous film was compared with a measurement, so those and their trends with composition are unchecked. In crystals, the enthalpies of making ZnCl₂, GaCl₃ and InCl₃ from their metals' oxides and Cl₂, with O₂ given off, were compared with measured ones, at 298 K and with r²SCAN's harmonic modes. HSE06's were 0.06 eV off for each Cl (a root mean square; 25% of these small enthalpies), within our bar of 0.2 eV, r²SCAN's 28%, DD-PBE0's 24% and HISS's 9%. HSE06's changes between metals were off by 12% of the measured changes, within our bar of 50%. None has dispersion, which would lower these open crystals, so errors may cancel there. HSE06's gap of amorphous InGaZnO₄ is 21% under measured ones, and DD-PBE0's and HISS's are 8 to 9% over.", "cell": {"atoms": "In28 Ga28 Zn14 O98", "side_Å": 12.82, "film's_density_g/cm³": 5.88}, "site": "cell 5, site 118 (Ga2Zn), an O that was chosen at random, apart from its cell's others", "that_O_in_the_perfect_film": {"its_metals_(and_how_many_O_each_has)": "Ga at 1.82 Å (4 O), Ga at 1.86 Å (5 O), Zn at 1.95 Å (4 O)", "Bader_charge_e": -1.31, "electron's_potential_energy_over_the_mean_at_O_eV": 0.22, "atoms_within_3.5_Å_of_it_xyz": "O 0.00 0.00 0.00; Ga 0.36 0.40 -1.74; Ga -0.23 1.19 1.40; Zn 0.83 -1.65 0.62; O 1.50 0.86 2.09; O -2.37 0.22 -1.73; O 2.25 0.55 -1.87; O -2.27 1.50 1.29; O -0.64 -2.46 1.61; O -0.16 2.11 -2.16; O -0.90 0.26 2.94; O -0.12 -0.81 -3.03; O 0.28 3.00 0.95; O 1.38 -2.68 -0.96; Ga -3.24 0.80 -0.25"}, "cell's_gap_eV": {"r²SCAN": 1.34, "HSE06": 2.47, "DD-PBE0": 3.44, "HISS": 3.39, "HSE06, relaxed": 2.51}, "calculated_static_permittivity_in_the_correction": 12.5, "charges": [{"charge": "+1", "starting_structures": "22", "it_is": "a chloride ion", "its_anions": [{"atom": "Cl", "its_metals_(and_how_many_O_each_has)": "Ga at 2.24 Å (3 O), Zn at 2.32 Å (3 O), Ga at 2.57 Å (5 O)", "Bader_charge_e": -0.62}], "from_the_chosen_site_Å": 0.17, "film's_change": {"furthest_move": "Ga by 0.69 Å", "move_over_0.5_Å": "1 Ga", "bonds_made": "1 Ga–O"}, "atoms_within_3.5_Å_xyz": "Cl 0.00 0.00 0.00; Ga 0.57 0.55 -2.09; Zn 1.06 -1.94 0.69; Ga -0.09 1.73 1.90; O 1.64 1.03 2.12; O -2.30 0.31 -1.72; O -0.51 -2.44 1.64; O -2.06 1.69 1.41; O 2.40 0.67 -1.98; O -0.09 2.23 -2.28; O -0.74 0.41 3.10; Ga -3.06 0.94 -0.18; O 1.55 -2.68 -1.01; O -0.01 -0.76 -3.17; O -3.13 -0.63 0.93; O 0.49 3.23 0.89; O -1.51 -2.60 -1.58", "its_own_atoms'_wavenumbers_cm⁻¹": [319, 242, 168], "formation_energy_eV": {"r²SCAN": 1.81, "HSE06": 2.06, "DD-PBE0": 2.44, "HISS": 2.45, "HSE06, relaxed": 2.09}, "of_which_the_images'_correction_in_r²SCAN_eV": 0.11, "to_add_for_a_free_energy_eV": {"against": "1 bar of Cl₂ and 0.2 bar of O₂"}}, {"charge": "−1", "starting_structures": "43, of which 31 shared their charge with a band, or had no bond to hold it", "it_is": "a chloride ion, with two electrons trapped near it", "its_anions": [{"atom": "Cl", "its_metals_(and_how_many_O_each_has)": "Ga at 2.22 Å (3 O), Zn at 2.32 Å (3 O)", "Bader_charge_e": -0.63}], "trapped_electrons": {"of_the_highest_filled_level": "Ga with 3 O has 26% (and gains 0.88 e), Zn with 3 O has 18% (and gains 0.35 e)", "closest_of_those_metals": "Ga–Zn at 2.60 Å, against 3.38 in the perfect film"}, "from_the_chosen_site_Å": 0.26, "film's_change": {"furthest_move": "O by 2.60 Å", "move_over_0.5_Å": "8 O, 2 Zn, 3 Ga and 2 In", "bonds_broken": "4 In–O, 5 Ga–O and 3 Zn–O", "bonds_made": "5 In–O, 1 Ga–O and 2 Zn–O"}, "atoms_within_3.5_Å_xyz": "Cl 0.00 0.00 0.00; Ga 0.72 0.44 -2.05; Zn 1.17 -1.90 0.62; Ga 0.26 2.16 1.79; O -2.00 0.57 -1.94; O 1.79 1.08 1.99; O -0.35 -2.55 1.55; O -0.78 0.98 2.85; O 2.55 0.65 -1.76; O -2.94 -0.95 0.69; O 0.14 -0.85 -3.15; Ga -3.10 0.94 -0.54; O 1.60 -2.70 -1.08; O -1.55 -2.51 -1.61; Ga -2.41 0.12 2.37; O 0.46 2.15 -2.61; O -2.85 1.51 1.23", "its_own_atoms'_wavenumbers_cm⁻¹": [314, 232, 174], "trapped_electrons'_Kohn–Sham_level_from_the_conduction_edge_eV": {"r²SCAN": -0.79, "HSE06": -1.41, "DD-PBE0": -2.29, "HISS": -2.01, "HSE06, relaxed": -1.45}, "formation_energy_eV": {"r²SCAN": 3.22, "HSE06": 3.1, "DD-PBE0": 2.67, "HISS": 2.75, "HSE06, relaxed": 3.05}, "of_which_the_images'_correction_in_r²SCAN_eV": 0.07, "to_add_for_a_free_energy_eV": {"against": "1 bar of Cl₂ and 0.2 bar of O₂"}}], "between_the_charges'_forms_in_r²SCAN_Å": {"+1 and −1": 0.1}, "levels_from_the_conduction_edge_eV": {"(+1/−1)": {"r²SCAN": 0.71, "HSE06": 0.52, "DD-PBE0": 0.12, "HISS": 0.15, "HSE06, relaxed": 0.48}}, "stablest_of_these_charges_at_the_conduction_edge,_before_any_hop": {"r²SCAN": "+1", "HSE06": "+1", "DD-PBE0": "+1", "HISS": "+1", "HSE06, relaxed": "+1"}, "those_methods_agree_on_it": true, "notes": ["At charge −1, the film doesn't go back once the defect is undone, but in r²SCAN stays 0.58 eV over where it began.", "In r²SCAN, HSE06, DD-PBE0, HISS and relaxed HSE06 it's a shallow donor here, unless the ion can leave its site behind, and this form at −1 is at most metastable."], "note_on_the_runs": "A run of rough relaxations has up to four, with the time of all and the steps of the longest.", "run_times": ["rough r²SCAN relaxations of a search, in our DFT code, 28 runs (168 atoms): 96 to 1,470 s each on 4 vCPUs (AMD EPYC, Intel Xeon).", "relaxations with a learned potential, and not DFT (168 atoms): 8 s on one shared H100.", "r²SCAN relaxation and single point, in our DFT code, 4 runs (168 atoms): 196 to 805 s each on 8 vCPUs (AMD EPYC, Intel Xeon).", "single points in HSE06, DD-PBE0, HISS, with the search for lower states, in our DFT code, 2 runs (168 atoms): 49 to 54 s each on one H100.", "HSE06 relaxation and single point, in our DFT code, 2 runs (168 atoms): 28 s each on one H100.", "r²SCAN force constants by finite differences, in our DFT code, 3 runs (168 atoms): 275 to 418 s each on 8 vCPUs (AMD EPYC, Intel Xeon).", "the molecule Cl₂ in each method, with its modes, in our DFT code (2 atoms): 482 s on 8 vCPUs (Intel Xeon).", "the molecule O₂ in each method, in our DFT code (2 atoms): 53 s on one H100.", "rough r²SCAN relaxations of a search, in our DFT code (168 atoms): 48 s on 8 vCPUs (AMD EPYC).", "single points in HSE06, DD-PBE0, HISS, with the search for lower states, in our DFT code (168 atoms): 37 s on one H200.", "HSE06 relaxation and single point, in our DFT code (168 atoms): 19 s on one H200.", "single points in r²SCAN, HSE06, DD-PBE0, HISS, with the search for lower states, in our DFT code (168 atoms): 125 s on one H200.", "single points in HSE06, with the search for lower states, in our DFT code (168 atoms): 35 s on one H200."]}